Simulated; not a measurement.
{"formula": "Ta2NiRh2", "space_group": "Cmc2_1", "property": "Bader charges", "method": {"name": "r²SCAN, with Bader's analysis of the density", "program": "our DFT code", "known_error": "In our tests on over 100 crystals, our DFT code's and VASP's mean charges of an element differed by 0.01 e in the median, and by about 0.3 e at most, in perchlorates, where our DFT code's match a calculation with all the electrons."}, "notes": ["Sites are numbered by element in the order of the structure's list, and are given only where an element's atoms differ by 0.05 e or more.", "A Bader charge is not an oxidation state: in a salt it's usually smaller, and in an alloy it also counts how the atoms share the space.", "Our own script averages the atoms' charges, and gives any maximum of the density on a bond between two like atoms of a non-metal or metalloid to those atoms.", "Electrons between the atoms, as in an electride, count as an atom's unless the density has a maximum there.", "The values leave out spin–orbit coupling."], "values": {"mean_charges_e": {"Ta": 1.4, "Ni": -0.49, "Rh": -1.16}, "charges_of_unlike_sites_e": {"Rh1": -1.25, "Rh2": -1.07}, "mean_basin_volumes_Å3": {"Ta": 13.2, "Ni": 12.8, "Rh": 17.9}}, "structure": {"cell": {"a": 4.598, "b": 14.129, "c": 4.615}, "sites": [["Ta", "4a", 0, 0.1375, 0], ["Ta", "4a", 0, 0.3619, 0.0103], ["Ni", "4a", 0, 0.0456, 0.4845], ["Rh", "4a", 0, 0.2369, 0.5062], ["Rh", "4a", 0, 0.4439, 0.5162]], "relaxed_in": "r²SCAN", "starting_structure": "a calculated one from the Alexandria database"}, "ground_state": {"method": "r²SCAN", "program": "our DFT code", "energy_above_hull_meV_per_atom": 66, "magnetic_order": "none"}, "run_times": {"this_property": ["Our DFT code, r²SCAN single point with Bader charges (10 atoms, 576 k-points): 75 s on 4 vCPUs (AMD EPYC)."]}}